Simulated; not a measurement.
{"formula": "La4AuBr5", "space_group": "C2/m", "property": "electric field gradients and quadrupole couplings", "method": {"name": "r²SCAN+rVV10", "program": "dft", "known_error": "These runs use's own PAW data, which differ from the ground state's."}, "notes": ["The gradients are for atoms at rest. Vzz is the tensor's principal value of largest size. A coupling is the size of eQVzz/h, for the isotope's tabulated quadrupole moment Q (Stone, IAEA, INDC(NDS)-0833, 2021). A site's number counts its element's sites in the structure's order.", "Spin–orbit coupling is left out, which can move the gradients at and beside Au. In our tests it moved some heavy elements' by next to nothing, and Bi's in Bi₂Se₃ by over half."], "caution": "Some of these results are doubtful; see the notes after them.", "values": {"sites": {"La1": {"Vzz_1e21_V_per_m2": -8.95, "asymmetry": 0.5, "isotope": "139La", "quadrupole_coupling_size_MHz": 44.6, "highest_NQR_line_MHz": 9.31}, "La2": {"Vzz_1e21_V_per_m2": 3.18, "asymmetry": 0.41, "isotope": "139La", "quadrupole_coupling_size_MHz": 15.8, "highest_NQR_line_MHz": 3.33}, "Au": {"Vzz_1e21_V_per_m2": -36.1, "asymmetry": 0.76, "Vzz_axis": "towards a neighbouring La", "isotope": "197Au", "quadrupole_coupling_size_MHz": 477, "highest_NQR_line_MHz": 261}, "Br1": {"Vzz_1e21_V_per_m2": -10.0, "asymmetry": 0.21, "isotope": "79Br", "quadrupole_coupling_size_MHz": 74.7, "highest_NQR_line_MHz": 37.6}, "Br2": {"Vzz_1e21_V_per_m2": 2.68, "asymmetry": 0.92, "isotope": "79Br", "quadrupole_coupling_size_MHz": 20.0, "highest_NQR_line_MHz": 11.3}, "Br3": {"Vzz_1e21_V_per_m2": 4.09, "asymmetry": 0.14, "isotope": "79Br", "quadrupole_coupling_size_MHz": 30.5, "highest_NQR_line_MHz": 15.3}}}, "structure": {"cell": {"a": 18.788, "b": 4.182, "c": 8.827, "beta": 105.58}, "sites": [["La", "4i", 0.1677, 0, 0.0732], ["La", "4i", 0.4887, 0, 0.7613], ["Au", "2a", 0, 0, 0], ["Br", "2c", 0, 0, 0.5], ["Br", "4i", 0.3201, 0, 0.6652], ["Br", "4i", 0.3392, 0, 0.1925]], "relaxed_in": "r²SCAN+rVV10", "starting_structure": "a calculated one from the Alexandria database"}, "ground_state": {"method": "r²SCAN+rVV10", "program": "dft", "energy_above_hull_meV_per_atom": 33, "magnetic_order": "none"}, "notes_on_the_results": {"notes": ["By Löwdin's projections in the DFT code, Au's d orbitals hold 9.40 electrons, and dxy + dx²−y² − (dxz + dyz)/2 − dz² is 0.00, with z along the axis of Vzz. These counts move charge from anions to cations, so they compare only between sites with like neighbours, and to about 0.03 electron. A positive imbalance makes Vzz more positive, but uneven p orbitals, which aren't counted, often outweigh it.", "The gradient at Au is less sure than the known error says. Those of linear gold(I) were 11 to 38% too small, and those of square-planar gold(III) up to 1.9 mm/s off, most of all where the measured one is near zero.", "At La1, La2, Br1, Br2 and Br3, a coarser mesh of k-points may change the gradient by up to a quarter, or by 0.04 × 10²¹ V/m² where it is small.", "Where the asymmetry is near 1, Vzz's sign and axis say little."]}, "run_times": {"this_property": ["r²SCAN+rVV10 single point with electric field gradients (10 atoms, 1,280 k-points): 69 s on 16 vCPUs (Intel Xeon).", "r²SCAN+rVV10 single point with electric field gradients on a coarser k-mesh as a check (10 atoms, 600 k-points): 2.6 min on 4 vCPUs (Intel Xeon).", "r²SCAN+rVV10 single point (10 atoms, 288 k-points): 14 s on 16 vCPUs (AMD EPYC).", "Together these used 33 vCPU-minutes."]}}